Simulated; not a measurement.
{"formula": "Ti", "space_group": "P6_3/mmc", "property": "the elastic constants, and the bulk, shear and Young's moduli, in a hybrid", "method": {"name": "small strains in a hybrid, starting from the crystal as relaxed in r²SCAN0", "program": "dft", "run_in": "r²SCAN0", "as_run": ["The DFT code strained the relaxed crystal in r²SCAN0. Its stresses are corrected for a coarse k-mesh by runs of r²SCAN. r²SCAN has next to no gap there, so that correction is rough. With unscreened exchange a metal's shear constants may be further off."], "in_general": "The crystal is strained slightly along each independent direction, in the hybrid that relaxed it and its own magnetic order. Each cell's atoms are relaxed on a coarse k-mesh, and r²SCAN's change of stress on a fine one corrects for that, except in a magnetic or correlated insulator, or where a strain nearly closes r²SCAN's gap. The moduli are Hill's means at 0 K. The DFT code relaxes the crystal and each strained cell's atoms, and gives the stresses. Our own scripts combine them and fit the constants.", "caveats": ["Those differ slightly, which adds to the error of any difference between the runs, and can by itself fail a check."]}, "caution": "Some of these results are doubtful; see the notes after them.", "values": {"bulk_modulus_in_GPa": 133, "shear_modulus_in_GPa": 87, "Young's_modulus_in_GPa": 215}, "structure": {"cell": {"a": 2.925, "c": 4.63}, "sites": [["Ti", "2c", "1/3", "2/3", 0.25]], "relaxed_in": "r²SCAN0", "starting_structure": "a measured one from the Crystallography Open Database"}, "notes_on_the_results": {"notes": ["The DFT code strained the relaxed crystal in r²SCAN0. Its stresses are corrected for a coarse k-mesh by runs of r²SCAN. r²SCAN has next to no gap there, so that correction is rough. With unscreened exchange a metal's shear constants may be further off.", "Elastic constants in GPa (atoms relaxed under strains of about 2%, x along a and y in the plane of a and b): C₁₁ = 246, C₁₂ = 81.2, C₁₃ = 68.3, C₃₃ = 271, C₄₄ = 86.1.", "A polycrystal, by Hill's mean: bulk modulus 133 GPa, shear modulus 87.1 GPa, Young's modulus 215 GPa, Poisson's ratio 0.23.", "With 2,250 k-points on the coarse mesh in place of 1,521, the bulk and shear moduli are 133 and 81.6 GPa, and single strains' stiffnesses move by up to 13%.", "Held at the hybrid's lattice and not its own, and with its atoms relaxed, r²SCAN gives a bulk modulus of 121 GPa and a shear modulus of 54.1 GPa."], "on_the_method": {"caveats": ["With 2,250 k-points on the coarse mesh in place of 1,521, the bulk and shear moduli are 133 and 81.6 GPa, and single strains' stiffnesses move by up to 13%."]}}, "run_times": {"this_calculation": ["r²SCAN relaxation in a fixed cell for the elastic constants, 5 runs (2 atoms, 14,112 k-points): from 3 s (1 step) to 74 s (3 steps) on 16 vCPUs, summing to 1.9 min.", "r²SCAN0 relaxation in a fixed cell for the elastic constants, 4 runs (2 atoms, 1,521 k-points): from 2.2 min (1 step) to 11 min (10 steps) on 16 vCPUs, summing to 24 min.", "r²SCAN single point for the elastic constants, 8 runs (2 atoms): from 5 s (1,521 k-points) to 11 s (2,250 k-points) on 4 vCPUs (Intel Xeon), summing to 60 s.", "r²SCAN single point for the elastic constants, 2 runs (2 atoms, 14,112 k-points): 9 to 10 s each on 4 vCPUs (Intel Xeon).", "r²SCAN single point for the elastic constants, 2 runs (2 atoms, 14,112 k-points): 8 to 13 s each on 16 vCPUs (AMD EPYC).", "r²SCAN0 single point for the elastic constants, 4 runs (2 atoms, 2,250 k-points): 67 s to 3.1 min each on 16 vCPUs, summing to 9.8 min.", "Together these used 9.6 vCPU-hours."]}}